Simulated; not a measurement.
{"subject": "A step of wet etching: the Si–Si bond of SiH₃–SiH₃, attacked in water by OH⁻, with 2 further water molecules", "context": "The cluster is a free molecule that stands for one site of silicon, with no lattice to hold it. The etchant is met in TMAH, KOH and ammonia baths. Clusters and etchants are crossed systematically, so this needn't be a workable etch, and one step's rate isn't a film's etch rate.", "cluster_smiles": "[SiH3:1][SiH3:2]", "etchant_smiles": "[OH-:3]", "numbered_atoms": "1 is the centre, 2 leaves it, and 3 or an atom like it attacks. Protons on N, O, S and halogens are free to move, so the names are of the starting forms.", "total_charge": -1, "method": {"search": "A learned potential (OrbMol-v2), with a correction for the solvent that we fitted to DFT, searched at random for the complexes, intermediates and saddles, with protons passing directly or by way of the other molecules. It kept only paths on which the named etchant breaks the named bond, though a water may bind the centre too, and which leave the cluster's other bonds whole. So an attack by another of the molecules, on another bond or on a capping group may be faster. Most of that search ran on a quicker network that we taught to copy the potential, which then refined the lowest. All structures are closed shells, so no path by way of radicals, or of the solid's own electrons and holes, was searched.", "structures_and_vibrations": "B3LYP-D4 in PySCF, in a C-PCM continuum of water with SMD's radii (but at least 2 Å for metals), then converged the lowest candidates, followed each saddle downhill to both its ends by relaxations in short steps, and gave the vibrations, by differences of its forces. Its basis is def2-SVP on H to F, and def2-TZVP on heavier atoms without the main groups' f functions, with diffuse functions on N, chalcogens and halogens. Every structure, vibration and energy here is from DFT or beyond. ", "energies": "Final energies are single points by PySCF, in the def2-TZVPD basis with density fitting, in SMD's continuum of water at 25 °C, with SMD18's radii for Br and I and at least 2 Å for each metal. Elements past Kr have def2's scalar-relativistic core potentials, and there is no other relativity, no spin–orbit coupling and no counterpoise correction. The second continuum is C-PCM, with 1.2 times the van der Waals radii (1.32 Å for H, and at least 2.4 Å for metals) and no surface tensions. The values in a vacuum are on the same structures. There most ions with two or more negative charges don't bind their last electrons, which only the basis holds in. CCSD(T) is a composite estimate of its basis limit in a vacuum, with ωB97M-V's solvation energy added: Hartree–Fock in quadruple zeta, MP2's correlation extrapolated from triple and quadruple zeta (both by PySCF), and Psi4's DLPNO-CCSD(T) less its local MP2 in triple zeta, with its normal cut-offs, but for a tight one on pairs and looser ones on triples. The bases are jun-cc-pV(n+d)Z for H, B to F and Al to Cl, cc-pwCVnZ for the d block, and aug-cc-pwCVnZ less its highest diffuse shell for the heavier p block, with core potentials from Cu on. The d block's outer cores and the heavier p block's d shells are correlated, and other cores are frozen. On 14 small reactions of ours, the local approximation was 0.014 eV (0.6% of their mean size) from canonical CCSD(T) on average, and at most 0.04 eV (3%), and bound every complex a little too weakly.", "charges_and_bond_orders": "Charges, Wiberg's bond orders (both in intrinsic atomic orbitals) and frontier levels are ωB97M-V's in SMD. Atoms are numbered by their lines in that point's own structure, and angles are in degrees.", "free_energies": "A free energy adds to each method's energy the zero-point and thermal terms of a rigid rotor and harmonic oscillator, with Grimme's free-rotor entropy for soft modes, at 1 mol/L. Each state is the lowest arrangement that was found for it, with no symmetry number or entropy of conformers, so values are for one bond. Changes of conformer and of hydrogen bonds, the moves of protons away from an intermediate's centre or within the reactants' and products' complexes, and a metal's uptake of water are all taken to be fast.", "barriers_and_rates": "The barrier is the largest rise in free energy along the path, from the separate reactants, their complex, or any intermediate that is reached before that rise's top. B3LYP-D4, with estimated thermal terms, judges which minima off the path are so reached. But where such a minimum seemed deep enough to raise the barrier, and its way in lay within about 30 kJ/mol of that top, ωB97M-V at 25 °C settles it for all methods. Every method's barrier is along the path that is lowest by ωB97M-V, which needn't be its own lowest. Rates are Eyring's, with no tunnelling or recrossing. The continuum is that of pure water at 25 °C at every temperature, which is a rough stand-in for a hot or concentrated bath, and its own entropy is counted in the energy. Bringing molecules together costs a gas's entropy here, so a barrier from the separate reactants probably grows too fast with temperature, by roughly 15 kJ/mol in 100 K, and these rates give no reliable activation energy."}, "known_errors": "These calculations missed their check against measurements, in every method. On 31 measured rates of molecules in water, ωB97M-V's barriers are 13 kJ/mol (17%) off on average, which is over a hundredfold in rate. It orders 49 of 53 clearly different pairs of molecules' rates rightly, but its differences are about as far off as the measured ones are large. Against 19 etch rates of Si, Ge and their compounds, each taken as one site's barrier, it's 27 kJ/mol (30%) off, and orders only 16 of 21 clear pairs rightly, so it doesn't predict selectivities. Its 22 activation energies are 30 kJ/mol (51%) too low on average. No molecule tested an oxidation, fluoride's attack on Si, or any bond of Si or Ge but Si–O, and nothing tested HfO₂, ZrO₂, a low-k film or any III–V compound but AlN. For Si–Si and Si–H bonds, ωB97M-V's barriers are 4 kJ/mol (5%) off on average against five etch rates of silicon, in baths with no oxidant. Water's own path also runs in such a bath, so a barrier above water's doesn't mean that this etchant slows the step. In our own tests, three new searches in place of the one, with an earlier and less thorough way of following them up, moved 102 barriers by 4 kJ/mol (6%) on average, 13 of them by over 10, and by at most 26. Converging and vibrating the structures again in a triple-zeta basis on every atom moved 21 smaller cases' barriers by 1.2 kJ/mol (1.4%) on average, and by at most 4. The forces leave out the grid's response. Adding it, on a finer grid, moved 34 structures' free energies by 0.3 kJ/mol on average (0.4% of a typical barrier), and by at most 3.", "separate_reactants": {"about": "The zero of every level is the cluster alone at 1 mol/L, and the etchant together with its waters at 1 mol/L, each in the continuum.", "cluster": {"centre": "Si1", "centre's_charge": 0.39, "centre's_neighbours": [{"atoms": "Si1–Si2", "group": "SiH₃, which leaves", "length_ang": 2.348, "bond_order": 1.01, "charge": 0.39}, {"atoms": "Si1–H3", "group": "H", "length_ang": 1.487, "bond_order": 0.96, "charge": -0.13, "angle_from_the_leaving_atom": 110}, {"atoms": "Si1–H4", "group": "H", "length_ang": 1.487, "bond_order": 0.96, "charge": -0.13, "angle_from_the_leaving_atom": 110}, {"atoms": "Si1–H5", "group": "H", "length_ang": 1.487, "bond_order": 0.96, "charge": -0.13, "angle_from_the_leaving_atom": 110}], "highest_filled_eV": -10.248, "lowest_empty_eV": 1.155}, "etchant_with_its_waters": {"molecules": "OH⁻ + 2 H₂O", "highest_filled_eV": -9.597}}, "mechanism": "associative: the centre takes a new group, and the bond breaks afterwards", "lowest_path_found": [{"point": "the reactants' complex", "molecules": "Si₂H₆ + OH⁻ + 2 H₂O", "free_energy_at_25_C_kJ_per_mol": {"ωB97M-V": 28.6, "PBE0-D3(BJ)": 29.4, "r²SCAN-D4": 28.2, "LC-ωPBE-D3(BJ)": 29.5, "CCSD(T)": 29.3, "ωB97M-V in C-PCM": 34.6}, "energy_without_thermal_terms_by_ωB97M-V_kJ_per_mol": -14.7, "centre": "Si1", "centre's_charge": 0.39, "centre's_neighbours": [{"atoms": "Si1–Si2", "group": "SiH₃, which leaves", "length_ang": 2.347, "bond_order": 1.01, "charge": 0.39}, {"atoms": "Si1–H6", "group": "H", "length_ang": 1.487, "bond_order": 0.96, "charge": -0.13, "angle_from_the_leaving_atom": 111}, {"atoms": "Si1–H7", "group": "H", "length_ang": 1.488, "bond_order": 0.96, "charge": -0.13, "angle_from_the_leaving_atom": 109}, {"atoms": "Si1–H8", "group": "H", "length_ang": 1.486, "bond_order": 0.96, "charge": -0.13, "angle_from_the_leaving_atom": 111}]}, {"point": "saddle 1", "what": "Between the two ends of its descents, Si1–O3 forms.", "unstable_mode_per_cm": "99i", "that_mode_mostly_changes": ["Si1–O3"], "free_energy_at_25_C_kJ_per_mol": {"ωB97M-V": 37.6, "PBE0-D3(BJ)": 40.5, "r²SCAN-D4": 37.8, "LC-ωPBE-D3(BJ)": 42.1, "CCSD(T)": 42.2, "ωB97M-V in C-PCM": 29.4}, "energy_without_thermal_terms_by_ωB97M-V_kJ_per_mol": -14.4, "centre": "Si1", "centre's_charge": 0.44, "centre's_neighbours": [{"atoms": "Si1–Si2", "group": "SiH₃, which leaves", "length_ang": 2.336, "bond_order": 1.0, "charge": 0.38}, {"atoms": "Si1–O3", "group": "OH", "length_ang": 2.416, "bond_order": 0.14, "charge": -0.92, "hydrogen_bonds_accepted": 2, "angle_from_the_leaving_atom": 78}, {"atoms": "Si1–H6", "group": "H", "length_ang": 1.484, "bond_order": 0.95, "charge": -0.15, "angle_from_the_leaving_atom": 116}, {"atoms": "Si1–H7", "group": "H", "length_ang": 1.522, "bond_order": 0.86, "charge": -0.22, "angle_from_the_leaving_atom": 103}, {"atoms": "Si1–H8", "group": "H", "length_ang": 1.483, "bond_order": 0.95, "charge": -0.15, "angle_from_the_leaving_atom": 117}]}, {"point": "intermediate 1", "what": "an adduct", "molecules": "Si₂H₇O⁻ + 2 H₂O", "free_energy_at_25_C_kJ_per_mol": {"ωB97M-V": 25.0, "PBE0-D3(BJ)": 28.4, "r²SCAN-D4": 26.5, "LC-ωPBE-D3(BJ)": 31.1, "CCSD(T)": 28.9, "ωB97M-V in C-PCM": 13.7}, "energy_without_thermal_terms_by_ωB97M-V_kJ_per_mol": -30.3, "centre": "Si1", "centre's_charge": 0.54, "centre's_neighbours": [{"atoms": "Si1–Si2", "group": "SiH₃, which leaves", "length_ang": 2.353, "bond_order": 0.96, "charge": 0.31}, {"atoms": "Si1–O3", "group": "OH", "length_ang": 1.906, "bond_order": 0.35, "charge": -0.9, "hydrogen_bonds_accepted": 2, "angle_from_the_leaving_atom": 91}, {"atoms": "Si1–H6", "group": "H", "length_ang": 1.5, "bond_order": 0.9, "charge": -0.19, "angle_from_the_leaving_atom": 121}, {"atoms": "Si1–H7", "group": "H", "length_ang": 1.588, "bond_order": 0.76, "charge": -0.3, "angle_from_the_leaving_atom": 86}, {"atoms": "Si1–H8", "group": "H", "length_ang": 1.501, "bond_order": 0.9, "charge": -0.19, "angle_from_the_leaving_atom": 121}]}, {"point": "saddle 2", "what": "Between the two ends of its descents, Si1–Si2 breaks.", "unstable_mode_per_cm": "101i", "that_mode_mostly_changes": ["Si1–Si2"], "free_energy_at_25_C_kJ_per_mol": {"ωB97M-V": 24.5, "PBE0-D3(BJ)": 29.4, "r²SCAN-D4": 30.4, "LC-ωPBE-D3(BJ)": 38.4, "CCSD(T)": 30.1, "ωB97M-V in C-PCM": 14.6}, "energy_without_thermal_terms_by_ωB97M-V_kJ_per_mol": -15.8, "note": "By ωB97M-V, with the thermal terms, it lies under a neighbouring minimum, and so is no barrier from that side.", "centre": "Si1", "centre's_charge": 0.77, "centre's_neighbours": [{"atoms": "Si1–Si2", "group": "SiH₃, which leaves", "length_ang": 2.732, "bond_order": 0.6, "charge": -0.02}, {"atoms": "Si1–O3", "group": "OH", "length_ang": 1.778, "bond_order": 0.49, "charge": -0.93, "hydrogen_bonds_accepted": 1, "angle_from_the_leaving_atom": 175}, {"atoms": "Si1–H6", "group": "H", "length_ang": 1.487, "bond_order": 0.89, "charge": -0.2, "angle_from_the_leaving_atom": 86}, {"atoms": "Si1–H7", "group": "H", "length_ang": 1.49, "bond_order": 0.89, "charge": -0.19, "angle_from_the_leaving_atom": 79}, {"atoms": "Si1–H8", "group": "H", "length_ang": 1.483, "bond_order": 0.9, "charge": -0.19, "angle_from_the_leaving_atom": 88}]}, {"point": "intermediate 2", "what": "an intermediate with the bond broken and a new group on the centre", "molecules": "SiH₄O + SiH₃⁻ + 2 H₂O", "free_energy_at_25_C_kJ_per_mol": {"ωB97M-V": 10.5, "PBE0-D3(BJ)": 17.7, "r²SCAN-D4": 14.6, "LC-ωPBE-D3(BJ)": 31.5, "CCSD(T)": 14.9, "ωB97M-V in C-PCM": -2.0}, "energy_without_thermal_terms_by_ωB97M-V_kJ_per_mol": -35.6, "centre": "Si1", "centre's_charge": 1.02, "centre's_neighbours": [{"atoms": "Si1–Si2", "group": "SiH₃, which leaves", "length_ang": 4.083, "bond_order": 0, "charge": -0.27}, {"atoms": "Si1–O4", "group": "OH", "length_ang": 1.658, "bond_order": 0.75, "charge": -0.9, "hydrogen_bonds_accepted": 1, "angle_from_the_leaving_atom": 50}, {"atoms": "Si1–H6", "group": "H", "length_ang": 1.485, "bond_order": 0.9, "charge": -0.19, "angle_from_the_leaving_atom": 84}, {"atoms": "Si1–H7", "group": "H", "length_ang": 1.485, "bond_order": 0.91, "charge": -0.19, "angle_from_the_leaving_atom": 82}, {"atoms": "Si1–H8", "group": "H", "length_ang": 1.481, "bond_order": 0.93, "charge": -0.17, "angle_from_the_leaving_atom": 156}], "imaginary_modes_counted_as_real_per_cm": ["11i"]}, {"point": "saddle 3", "what": "Between the two ends of its descents, H12 moves from O3 to Si2.", "unstable_mode_per_cm": "1027i", "that_mode_mostly_changes": ["O3–H12", "Si2–H12"], "free_energy_at_25_C_kJ_per_mol": {"ωB97M-V": 13.5, "PBE0-D3(BJ)": 17.0, "r²SCAN-D4": 8.6, "LC-ωPBE-D3(BJ)": 31.2, "CCSD(T)": 19.2, "ωB97M-V in C-PCM": 1.9}, "energy_without_thermal_terms_by_ωB97M-V_kJ_per_mol": -22.4, "centre": "Si1", "centre's_charge": 1.01, "centre's_neighbours": [{"atoms": "Si1–Si2", "group": "SiH₃, which leaves", "length_ang": 4.116, "bond_order": 0, "charge": -0.03}, {"atoms": "Si1–O3", "group": "OH", "length_ang": 1.635, "bond_order": 0.82, "charge": -0.98, "hydrogen_bonds_accepted": 1, "angle_from_the_leaving_atom": 41}, {"atoms": "Si1–H6", "group": "H", "length_ang": 1.49, "bond_order": 0.9, "charge": -0.2, "angle_from_the_leaving_atom": 127}, {"atoms": "Si1–H7", "group": "H", "length_ang": 1.491, "bond_order": 0.9, "charge": -0.2, "angle_from_the_leaving_atom": 70}, {"atoms": "Si1–H8", "group": "H", "length_ang": 1.49, "bond_order": 0.9, "charge": -0.2, "angle_from_the_leaving_atom": 125}], "other_changing_bonds": [{"atoms": "Si2–H12", "length_ang": 1.873, "bond_order": 0.51}, {"atoms": "O3–H12", "length_ang": 1.2, "bond_order": 0.42}], "other_imaginary_modes_counted_as_real_per_cm": ["8i"]}, {"point": "the products' complex", "molecules": "SiH₃O⁻ + SiH₄ + 2 H₂O", "free_energy_at_25_C_kJ_per_mol": {"ωB97M-V": -86.3, "PBE0-D3(BJ)": -65.4, "r²SCAN-D4": -78.3, "LC-ωPBE-D3(BJ)": -72.1, "CCSD(T)": -83.4, "ωB97M-V in C-PCM": -90.0}, "energy_without_thermal_terms_by_ωB97M-V_kJ_per_mol": -128.6, "centre": "Si1", "centre's_charge": 1.0, "centre's_neighbours": [{"atoms": "Si1–Si2", "group": "SiH₄, which leaves", "length_ang": 4.076, "bond_order": 0, "charge": 0.57}, {"atoms": "Si1–O3", "group": "O", "length_ang": 1.605, "bond_order": 0.94, "charge": -1.09, "hydrogen_bonds_accepted": 2}, {"atoms": "Si1–H6", "group": "H", "length_ang": 1.501, "bond_order": 0.87, "charge": -0.22}, {"atoms": "Si1–H7", "group": "H", "length_ang": 1.499, "bond_order": 0.88, "charge": -0.22}, {"atoms": "Si1–H8", "group": "H", "length_ang": 1.499, "bond_order": 0.87, "charge": -0.23}]}], "barrier": {"at_25_C_kJ_per_mol": {"ωB97M-V": 37.6, "PBE0-D3(BJ)": 40.5, "r²SCAN-D4": 37.8, "LC-ωPBE-D3(BJ)": 42.1, "CCSD(T)": 42.2, "ωB97M-V in C-PCM": 34.6}, "range_over_the_methods_kJ_per_mol": 7.6, "that_range_as_percent_of_ωB97M-V's_barrier": 20, "by_ωB97M-V_it_runs": "from the separate reactants to saddle 1", "its_parts_by_ωB97M-V_kJ_per_mol": {"energy_in_a_vacuum": -80.2, "the_continuum": 65.8, "zero_point_energy": 8.6, "thermal_enthalpy": -0.1, "minus_T_times_entropy": 43.4}, "the_same_rise_by_the_structures'_B3LYP-D4_kJ_per_mol": 45.9}, "rates": [{"celsius": 25, "barrier_by_ωB97M-V_kJ_per_mol": 37.6, "log10_of_the_rate_per_second_with_1_mol_per_L_of_etchant": {"ωB97M-V": 6.2, "PBE0-D3(BJ)": 5.7, "r²SCAN-D4": 6.2, "LC-ωPBE-D3(BJ)": 5.4, "CCSD(T)": 5.4, "ωB97M-V in C-PCM": 6.7}, "log10_of_the_dilute_rate_constant_from_the_separate_reactants_by_ωB97M-V_L_per_mol_s": 6.2}, {"celsius": 80, "barrier_by_ωB97M-V_kJ_per_mol": 46.1, "log10_of_the_rate_per_second_with_1_mol_per_L_of_etchant": {"ωB97M-V": 6.1, "PBE0-D3(BJ)": 5.6, "r²SCAN-D4": 6.0, "LC-ωPBE-D3(BJ)": 5.4, "CCSD(T)": 5.4, "ωB97M-V in C-PCM": 6.7}}], "net_reaction": {"about": "That bond's reaction with the neutral reagent, between separate molecules in the continuum with no explicit water, each at 1 mol/L but for water, which is pure. Against eight measured equilibria, ωB97M-V's net reactions are 28 kJ/mol (109%) too favourable for the four in which HF replaces a borate's OH, and 6 (47%) off on average for the rest.", "smiles": "O + [SiH3][SiH3] >> O[SiH3] + [SiH4]", "free_energy_at_25_C_kJ_per_mol": {"ωB97M-V": -83.8, "PBE0-D3(BJ)": -62.8, "r²SCAN-D4": -75.6, "LC-ωPBE-D3(BJ)": -70.0, "CCSD(T)": -78.4, "ωB97M-V in C-PCM": -87.9}, "energy_without_thermal_terms_by_ωB97M-V_kJ_per_mol": -70.2}, "starts_in_the_search": 9026, "series": ["Si–SiH₃, with H or SiH₃ on the centre, in which what changes is the number of SiH₃ groups on the centre", "Si–SiH₃, with H or OH on the centre, in which what changes is the number of OH groups on the centre", "Si–SiH₃, with H or F on the centre, in which what changes is the number of F groups on the centre", "MH₃–M′H₃, in which what changes is the elements M and M′", "Si–SiH₃, with H or NH₂ on the centre, in which what changes is the number of NH₂ groups on the centre", "SiH₃–SiH₃ with each etchant"], "structures_ang": {"the separate cluster": ["Si 0.959 0.636 -0.232", "Si -0.959 -0.636 0.233", "H 0.786 1.385 -1.506", "H 1.211 1.614 0.860", "H 2.148 -0.247 -0.360", "H -1.225 -1.594 -0.873", "H -0.777 -1.407 1.492", "H -2.143 0.249 0.387"], "the reactants' complex": ["Si -1.065 1.563 0.095", "Si -1.938 -0.579 -0.305", "O 2.118 -0.767 0.123", "O 1.006 -0.981 2.441", "O 1.322 -0.530 -2.321", "H -0.457 1.645 1.449", "H -2.163 2.565 0.018", "H -0.035 1.923 -0.913", "H -0.915 -1.638 -0.140", "H -3.051 -0.844 0.647", "H -2.484 -0.651 -1.686", "H 3.034 -0.467 0.214", "H 1.453 -0.870 1.523", "H 0.563 -0.136 2.607", "H 0.967 0.367 -2.401", "H 1.646 -0.599 -1.349"], "saddle 1": ["Si 0.679 1.489 -0.128", "Si -1.624 1.492 0.261", "O 0.081 -0.818 -0.525", "O -0.537 -2.051 1.666", "O 2.402 -1.688 -1.290", "H 1.108 1.373 -1.544", "H 1.090 2.924 0.170", "H 1.519 0.753 0.849", "H -2.382 0.966 -0.908", "H -1.975 0.655 1.441", "H -2.170 2.856 0.538", "H -0.562 -0.916 -1.242", "H -1.132 -1.460 2.151", "H -0.333 -1.555 0.796", "H 2.361 -2.653 -1.234", "H 1.476 -1.367 -1.003"], "intermediate 1": ["Si 0.595 0.885 -0.955", "Si -1.086 1.360 0.622", "O 0.692 -0.925 -0.363", "O 1.380 -1.115 2.227", "O -1.642 -2.210 -0.716", "H 2.046 1.069 -0.622", "H 0.456 2.404 -1.395", "H 0.250 0.410 -2.336", "H -2.288 1.890 -0.093", "H -1.586 0.292 1.538", "H -0.626 2.478 1.501", "H 1.356 -1.425 -0.863", "H 1.134 -1.041 1.261", "H 2.078 -0.456 2.351", "H -1.985 -1.885 -1.561", "H -0.774 -1.731 -0.596"], "saddle 2": ["Si 0.392 -0.449 -0.838", "Si -0.804 1.962 -1.306", "O 1.261 -1.987 -0.639", "O 1.576 -2.735 1.955", "O -0.939 1.045 2.167", "H -0.945 -0.923 -0.392", "H 0.600 -0.301 -2.306", "H 1.291 0.244 0.116", "H 0.145 2.938 -1.979", "H -1.854 1.809 -2.392", "H -1.537 2.922 -0.376", "H 0.899 -2.722 -1.159", "H 0.831 -2.331 2.424", "H 1.445 -2.471 1.007", "H -1.498 1.761 2.506", "H -0.863 1.237 1.213"], "intermediate 2": ["Si 1.532 -1.801 -0.406", "Si -1.696 -0.398 1.664", "O -1.235 2.500 -0.297", "O 1.048 -0.243 -0.112", "O 1.182 1.996 -1.680", "H 0.518 -2.545 -1.196", "H 1.772 -2.536 0.862", "H 2.793 -1.711 -1.177", "H -1.924 -1.904 1.663", "H -1.572 -0.205 3.169", "H -3.150 0.029 1.516", "H -0.417 2.418 -0.835", "H 1.208 1.141 -1.185", "H 0.175 -0.143 0.406", "H 1.021 1.744 -2.602", "H -1.257 1.658 0.209"], "saddle 3": ["Si 2.207 0.067 1.390", "Si 0.172 -0.890 -2.058", "O 0.690 -0.317 0.916", "O -1.542 0.914 1.706", "O -2.859 0.996 -0.735", "H 2.727 -0.886 2.410", "H 3.143 0.040 0.230", "H 2.267 1.430 1.990", "H 0.250 -2.315 -2.562", "H 1.026 -0.182 -3.087", "H -1.210 -0.512 -2.566", "H 0.507 -0.550 -0.246", "H -0.697 0.442 1.463", "H -1.988 0.325 2.333", "H -2.286 0.478 -1.324", "H -2.405 0.959 0.141"], "the products' complex": ["Si 1.817 1.123 0.017", "Si -1.152 -1.195 1.574", "O 0.673 0.790 -1.059", "O 0.469 -1.563 -2.187", "O -1.671 1.946 -1.039", "H 3.021 1.789 -0.583", "H 1.353 2.046 1.104", "H 2.345 -0.094 0.716", "H -2.163 -0.704 0.607", "H -1.836 -1.959 2.649", "H -0.188 -2.084 0.883", "H -0.434 -0.045 2.174", "H -0.767 1.494 -1.024", "H 0.249 -2.184 -1.478", "H -2.271 1.308 -0.626", "H 0.555 -0.667 -1.727"]}, "run_times": ["search by a learned potential (OrbMol-v2) plus a model of solvation, 2 runs (8 to 16 atoms): 162 to 949 s each on 16 vCPUs (AMD EPYC, Intel Xeon).", "convergence of saddles, with the descents to their ends, by B3LYP-D4 in C-PCM water, in PySCF, 3 runs (16 atoms): 332 to 416 s each on 4 vCPUs (AMD EPYC).", "relaxation of the lowest candidates by B3LYP-D4 in C-PCM water, in PySCF, 9 runs (3 to 16 atoms): 15 to 244 s each on 4 vCPUs (AMD EPYC).", "vibrations by B3LYP-D4 in C-PCM water, in PySCF, 7 runs (16 atoms): 105 to 155 s each on 16 vCPUs (AMD EPYC, Intel Xeon).", "search by a learned potential (OrbMol-v2) plus a model of solvation, 4 runs (3 to 8 atoms): 10 to 21 s each on 4 vCPUs (AMD EPYC).", "vibrations by B3LYP-D4 in C-PCM water, in PySCF, 5 runs (3 to 8 atoms): 7 to 53 s each on 4 vCPUs (AMD EPYC).", "def2-TZVPD single points in PySCF, in four functionals in SMD water, and in ωB97M-V also in C-PCM and a vacuum, 12 runs (3 to 16 atoms): 18 to 640 s each on 4 vCPUs (AMD EPYC, Intel Xeon)."]}